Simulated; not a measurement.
{"formula": "MnSO3", "space_group": "P2_1/c", "property": "Bader charges", "method": {"name": "r²SCAN+U (U = 1.7 eV on Mn), with Bader's analysis of the density", "program": "our DFT code", "known_error": "In our tests on over 100 crystals, our DFT code's and VASP's mean charges of an element differed by 0.01 e in the median, and by about 0.3 e at most, in perchlorates, where our DFT code's match a calculation with all the electrons."}, "notes": ["A Bader charge is not an oxidation state: in a salt it's usually smaller, and in an alloy it also counts how the atoms share the space.", "Our own script averages the atoms' charges, and gives any maximum of the density on a bond between two like atoms of a non-metal or metalloid to those atoms.", "The remaining notes are on the crystal's structure and ground state.", "In our tests on oxides of divalent Mn or Ni, the gap in r²SCAN with a U was mostly too narrow, by up to 1.8 eV.", "r²SCAN+U can choose the wrong magnetic order, or give one to a crystal that really has none."], "values": {"mean_charges_e": {"Mn": 1.61, "S": 2.59, "O": -1.4}, "mean_basin_volumes_Å3": {"Mn": 11.0, "S": 13.7, "O": 14.3}}, "structure": {"cell": {"a": 5.439, "b": 12.251, "c": 8.271, "beta": 100.74}, "sites": [["Mn", "4e", 0.1136, 0.2452, 0.1551], ["Mn", "4e", 0.3308, 0.5784, 0.1167], ["S", "4e", 0.0833, 0.5206, 0.7435], ["S", "4e", 0.4821, 0.6752, 0.5121], ["O", "4e", 0.0276, 0.5955, 0.2602], ["O", "4e", 0.0948, 0.079, 0.6578], ["O", "4e", 0.2683, 0.7396, -0.002], ["O", "4e", 0.2777, 0.2413, 0.9213], ["O", "4e", 0.3308, 0.5166, 0.8686], ["O", "4e", 0.4732, 0.1588, 0.1653]], "relaxed_in": "r²SCAN+U (U = 1.7 eV on Mn)", "starting_structure": "a measured one from the Crystallography Open Database"}, "ground_state": {"method": "r²SCAN+U", "program": "our DFT code", "energy_above_hull_meV_per_atom": 93, "magnetic_order": "antiferromagnetic"}, "run_times": {"this_property": ["Our DFT code, r²SCAN+U single point with Bader charges (80 atoms, 40 k-points, spin-polarised): 3.5 min on 16 vCPUs (AMD EPYC)."]}}